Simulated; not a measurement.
{"formula": "Sr2ZnPdO5", "space_group": "Cmc2_1", "property": "point defect", "of": {"defect": "Sr vacancy", "site": ["Sr", "4a", 0, 0.0998, 0]}, "method": {"name": "HSE06 supercell at one k-point, with the atoms held where r²SCAN left them after a search in PBEsol, and corrected for its size", "program": "VASP 6.6.1, with our DFT code for the band gap and the permittivities, and pydefect 0.10.1 for the correction"}, "notes": ["At a charge of 0 or above, the vacancy's holes can bond the anions around it in many ways. So further starting structures brought those anions together, or moved one towards the empty site. The most promising new structures, if any, were also relaxed in r²SCAN, and count where it finds them clearly lower. A still lower one isn't ruled out.", "Only the nearest neighbours are listed, so longer bonds may be left out.", "The remaining notes are on the crystal's structure and ground state.", "The gap of an oxide of Zn, Cd, In or tetravalent Sn in r²SCAN is often half the real one."], "caution": "Some of these results are doubtful; see the notes after them.", "values": {"host_band_gap_eV": 1.92, "stable_charges": null, "transition_levels": [{"charges": "+2/0", "above_valence_band_eV": null, "below_conduction_band_eV": null}, {"charges": "0/-2", "above_valence_band_eV": 0.95, "below_conduction_band_eV": 0.97}]}, "structure": {"cell": {"a": 3.28, "b": 14.184, "c": 10.296}, "sites": [["Sr", "4a", 0, 0.0998, 0], ["Sr", "4a", 0, 0.1297, 0.3717], ["Zn", "4a", 0, 0.4496, 0.2193], ["Pd", "4a", 0, 0.2174, 0.6521], ["O", "4a", 0, 0.0723, 0.6232], ["O", "4a", 0, 0.2745, 0.0289], ["O", "4a", 0, 0.2989, 0.2735], ["O", "4a", 0, 0.358, 0.678], ["O", "4a", 0, 0.4989, 0.3881]], "relaxed_in": "r²SCAN", "starting_structure": "a calculated one from the Alexandria database"}, "ground_state": {"method": "r²SCAN", "program": "our DFT code", "energy_above_hull_meV_per_atom": 63, "magnetic_order": "none"}, "notes_on_the_results": {"notes": ["Charges from +2 to −2 were calculated, in a supercell of 90 atoms whose images lie 10.3 Å apart. There, at one mean-value k-point, away from Γ, VASP relaxed 37 defect structures with PBEsol, and then, with r²SCAN, the best at each charge that the defect held. A relaxation stops, often at its first step in the second functional, once it is predicted to gain under 4 meV more in the first or 8 meV in the second, and that gain is counted. One that runs out of steps may have up to 50 meV left. The size correction (after Kumagai and Oba) uses a static permittivity of 12.5 to 17.6 by axis. Of two sites it is on the one that is lowest at a charge of −2, by 0.62 eV in PBEsol. Its other charges were started only there, and on another site its levels may differ.", "VASP then ran HSE06 on five of the defect's structures and on the perfect cell, with the atoms held. Those are the states that were stable in r²SCAN or might become so, and the hybrid hasn't tested any other charge. The valence-band top is the perfect cell's highest level, moved by r²SCAN's step from its k-point to the true top, and the gap of 1.9 eV is HSE06's by our DFT code.", "As the Fermi level rises through the gap, the defect's charge seems to go from +2 to 0, then −2. (+2/0) isn't settled: at a charge of +1, its electron might trap itself in so polar a crystal, and no distortion that would trap it was calculated. Whatever that state's energy, the charges +2 and 0 cross 0.18 eV above the valence-band top and 1.74 eV below the conduction-band bottom. The charge of 0 may not be stable at all, since the state at a charge of +1 may lie lower. (0/−2) lies 0.95 eV above the valence-band top and 0.97 eV below the conduction-band bottom. It takes more than one electron at once (negative U), and there the charge −1 lies 0.14 eV higher.", "Counting from the valence-band top, the study from r²SCAN's energies, in the same gap, has (+2/0) unsettled at 0.15 eV; (0/−2) at 0.94 eV.", "At a charge of −2, its 6 nearest O (at first 2.44 to 2.75 Å away) move about 0.15 Å outwards. At a charge of 0, its 6 nearest O (at first 2.44 to 2.75 Å away) move by up to 0.2 Å outwards and 0.6 Å inwards, and two O have formed a bond of 1.51 Å. At a charge of +2, one O atom nearby moves 1.1 Å towards the site, and then has 1 O at 1.45 Å, while 2 other O atoms move 0.9 to 1.0 Å towards the site, and 4 atoms have between them formed 2 O–O bonds of 1.45 to 1.51 Å.", "At a charge of +2, HSE06 leaves a force of 1.1 eV/Å, net of any in the perfect cell, on an atom, so that state might gain up to some tenths of an eV by relaxing.", "The study in r²SCAN has these doubts, which the hybrid hasn't tested. With the Fermi level at the valence-band top, Zn on Sr's site and a distant vacancy of Zn together cost 0.7 eV less, so there this vacancy may turn into such a pair."], "on_the_method": {"known_error": "This sort of defect wasn't checked systematically, but donors' levels deeper than 0.1 eV were 0.3 eV from measured ones on average, and anion vacancies' 0.5 eV."}}, "run_times": {"this_property": ["Our DFT code, r²SCAN single point (18 atoms, 81 k-points): 49 s on 4 vCPUs (Intel Xeon).", "Our DFT code, HSE06 single point with band energies (18 atoms, 80 k-points, bands at 4 k-points): 2.2 min on 16 vCPUs (AMD EPYC).", "Our DFT code, r²SCAN single point with band energies (18 atoms, 80 k-points, bands at 4 k-points): 23 s on 4 vCPUs (Intel Xeon).", "Our DFT code, r²SCAN DFPT Γ-point phonons, permittivity and Born charges with their ground state (18 atoms, 120 k-points, further k-points of its own for the field's response): 76 s on 16 vCPUs (AMD EPYC).", "pydefect, finite-size charge corrections, 42 runs: 2 to 4 s each on 4 vCPUs, summing to 98 s.", "Its runs, timed or not, include those on the perfect crystal, and the semilocal search for the defect's structures."]}}